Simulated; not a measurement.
{"formula": "Ag3HfCl8", "space_group": "C222", "property": "band gap", "method": {"name": "HSE06, without phonons or spin–orbit coupling", "program": "dft", "known_error": "In our tests HSE06 left no gap in two magnets that are measured to have one of about 1 eV or more."}, "notes": ["The calculation keeps the crystal's symmetry, so it could miss a gap that needs orbitals or charges to order, or atoms to pair.", "The remaining notes are on the crystal's structure and ground state.", "Without a U, r²SCAN+rVV10 can turn an insulating oxide or halide with moments into a metal.", "r²SCAN+rVV10 can give a metal moments that are too large, or that the real one lacks, and can choose the wrong order."], "caution": "Some of these results are doubtful; see the notes after them.", "structure": {"cell": {"a": 7.077, "b": 10.965, "c": 7.667}, "sites": [["Ag", "2a", 0, 0, 0], ["Ag", "4k", 0.25, 0.25, 0.7637], ["Hf", "2d", 0, 0, 0.5], ["Cl", "4g", 0, 0.2301, 0], ["Cl", "4h", 0, 0.2269, 0.5], ["Cl", "8l", 0.2501, -0.0039, 0.7209]], "relaxed_in": "r²SCAN+rVV10", "starting_structure": "a calculated one from the Alexandria database"}, "values": {"band_gap_eV": 0.0, "sizes_of_the_largest_moments_within_atomic_spheres_μB": {"Ag": 0.15, "Cl": 0.14}}, "ground_state": {"method": "r²SCAN+rVV10", "program": "dft", "energy_above_hull_meV_per_atom": 30, "band_gap_eV": 0.0, "band_gap_with_spin_orbit_eV": 0.0, "magnetic_order": "ferromagnetic", "kind_of_order_is_decided_in_this_method": false}, "notes_on_the_results": {"notes": ["It isn't counted as a half-metal in HSE06: the majority spin has a gap of 3.34 eV, but the Fermi level lies at or beyond its lower edge.", "HSE06's run for the gap ends with other moments than the ground state's: the net moment per formula unit goes from 0.35 to 0.83 μB.", "The remaining notes are on the crystal's structure and ground state.", "The magnetic order is undecided, since a rougher run with opposed spins, which are slight within the atomic spheres, ended near or below parallel spins and wasn't followed up.", "The ground state's Fermi level lies about 0.6 eV below a gap of about 2.2 eV, with 1 hole between them for every 12 atoms."]}, "run_times": {"this_property": ["HSE06 single point with band energies (12 atoms, 48 k-points, bands at 10 k-points, spin-polarised): 63 s on 16 vCPUs (AMD EPYC).", "PBEsol+U single point (12 atoms, 8 k-points, spin-polarised): 22 s on 4 vCPUs (Intel Xeon).", "HSE06 single point (12 atoms, 48 k-points, spin-polarised): 1.8 min on 16 vCPUs (Intel Xeon).", "Together these used 48 vCPU-minutes."]}}